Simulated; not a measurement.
{"formula": "Cr4OF11", "space_group": "P1", "property": "effective masses", "method": {"name": "r²SCAN+U without spin–orbit coupling or phonons, as the bare bands' conductivity masses, averaged over each edge's carriers at 300 K", "program": "The DFT code and BoltzTraP2 26.3.1"}, "notes": ["A carrier's mass is the harmonic mean over directions.", "The distance to the next band is the least at one k-point, among the states within 0.1 eV of the edge.", "A density-of-states mass is that of one band with both spins which would hold as many carriers.", "The moments are held in their order, which a real crystal may have lost at 300 K. Another order, even of nearly the same energy, can halve or double a heavy mass.", "Values are capped at 50 mₑ. A heavier mass is only rough, and the interpolation's noise can make it far too light.", "The calculated cell is nearly 2 copies of a smaller one. That folds the bands, so the next band can be the same one, brought from another wavevector.", "These masses can depend strongly on the U, and with the same U two codes differed by a quarter in one of our tests. Real carriers in such a crystal may hop as small polarons, which are left out.", "The remaining notes are on the crystal's structure and ground state.", "In our tests on five chlorides and bromides, the gap in r²SCAN with a U was up to 1.5 eV too narrow. We have tested no fluoride, whose gap may be several eV too narrow.", "r²SCAN+U can choose the wrong magnetic order, or give one to a crystal that really has none."], "caution": "Some of these results are doubtful; see the notes after them.", "structure": {"cell": {"a": 4.885, "b": 5.218, "c": 8.517, "alpha": 73.73, "beta": 89.5, "gamma": 62.49}, "sites": [["Cr", "1a", 0, 0, 0], ["Cr", "1a", 0.2333, 0.4691, 0.7656], ["Cr", "1a", 0.487, 0.9806, 0.5075], ["Cr", "1a", 0.7405, 0.4873, 0.2545], ["O", "1a", 0.1828, 0.2342, 0.9477], ["F", "1a", 0.1807, 0.233, 0.3164], ["F", "1a", 0.2448, 0.7353, 0.8795], ["F", "1a", 0.2282, 0.2319, 0.633], ["F", "1a", 0.297, 0.7278, 0.5702], ["F", "1a", 0.2993, 0.7362, 0.1935], ["F", "1a", 0.6782, 0.2349, 0.4465], ["F", "1a", 0.6791, 0.2365, 0.8133], ["F", "1a", 0.7454, 0.7346, 0.3816], ["F", "1a", 0.7362, 0.2358, 0.1288], ["F", "1a", 0.7976, 0.7318, 0.6991], ["F", "1a", 0.8038, 0.7405, 0.0645]], "relaxed_in": "r²SCAN+U (U = 1 eV on Cr)", "starting_structure": "a calculated one from the Alexandria database"}, "values": {"electron_mass_mₑ": 46, "electron_masses_by_direction_mₑ": {"at 18° from the normal to the ac plane": 20, "at 3° from a": "over 50", "at 3° from the normal to the ab plane": "over 50"}, "electron_density_of_states_mass_mₑ": 14, "effective_density_of_conduction_states_at_300_K_per_cm3": 1.3e+21, "distance_to_the_next_conduction_band_of_its_spin_eV": 1.32, "distance_to_the_conduction_bottom_of_the_other_spin_eV": 2.26, "hole_mass_mₑ": 41, "hole_masses_by_direction_mₑ": {"at 17° from a": 26, "at 2° from the normal to the ac plane": 35, "at 16° from c": "over 50"}, "hole_density_of_states_mass_mₑ": 15, "effective_density_of_valence_states_at_300_K_per_cm3": 1.4e+21, "distance_to_the_next_valence_band_of_its_spin_eV": 0.22, "distance_to_the_valence_top_of_the_other_spin_eV": 2.05}, "ground_state": {"method": "r²SCAN+U", "program": "dft", "energy_above_hull_meV_per_atom": 28, "magnetic_order": "ferromagnetic", "kind_of_order_is_decided_in_this_method": false}, "notes_on_the_results": {"notes": ["Electrons: 19.9 mₑ at 18° from the normal to the ac plane, 72 at 3° from a and 1000 at 3° from the normal to the ab plane, with a harmonic mean of 46.0. Their density-of-states mass, that of one band with both spins which would hold as many carriers as all their valleys do, is 14.0 mₑ. At the edge's own wavevector, the next band of its spin lies 1.58 eV higher. Among the states within 0.1 eV of the edge, that vertical distance falls to about 1.32 eV. The other spin's edge lies about 2.26 eV higher.", "Holes: 26.3 mₑ at 17° from a, 35.1 at 2° from the normal to the ac plane and 150 at 16° from c, with a harmonic mean of 40.9. Their density-of-states mass, that of one band with both spins which would hold as many carriers as all their valleys do, is 14.6 mₑ. At the edge's own wavevector, the next band of its spin lies 0.32 eV lower. Among the states within 0.1 eV of the edge, that vertical distance falls to about 0.22 eV. The other spin's edge lies about 2.05 eV lower.", "The gap of these bands, 1.07 eV, is well under HSE06's, 2.70, but HSE06 can overstate the gaps of such compounds, so either may be the nearer.", "The remaining notes are on the crystal's structure and ground state.", "The magnetic order is undecided, since the lowest states are too close to rank with confidence."], "on_the_method": {"known_error": "We have no test on magnets or on bands as narrow as its electrons' and holes', whose masses depend strongly on the functional and the U, and whose real carriers often hop as small polarons."}}, "run_times": {"this_property": ["r²SCAN+U single point with band energies, 5 runs (16 atoms, 224 k-points, spin-polarised): from 36 s (bands at 1 k-point) to 81 s (bands at 320 k-points) on 16 vCPUs (AMD EPYC), summing to 4.9 min.", "BoltzTraP2, band interpolation and Boltzmann transport (16 atoms, 5 bands, 162 irreducible k-points): 5 s on 4 vCPUs (AMD EPYC).", "Together these used 78 vCPU-minutes."]}}